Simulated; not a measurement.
{"formula": "TaFe2Ni9", "space_group": "P4/mmm", "property": "orbital make-up of the electronic states", "method": {"name": "r²SCAN, with Löwdin's projections of the states", "program": "our DFT code", "known_error": "In our tests on 61 crystals, our DFT code and VASP agreed within 0.05 eV on a centre and 1 point on a share nine times in ten, but another choice of orbitals often changes a share by 10 to 60% of itself, and typically moves a centre by 0.1 eV, or by 0.3 for an early metal's d and 0.7 for a metal's p."}, "notes": ["Our DFT code projects the states on free atoms' orbitals, made orthogonal by Löwdin's method, and our own script averages over energy, so counts and shares are approximate.", "A shell's centre is the mean energy of the middle 80% of its filled states, over all its element's atoms, and its marks are the means around their 10% and 90% points. Its count includes its share of the bonds, so a formally empty shell has one too.", "Energies are from the Fermi level, and states are counted down to −12 eV, or −17 for Ta 5d. A shell may have gaps between its marks, so its centre is a mean and needn't be a level. Weight in a distant band can pull a mark far out, and the centre too.", "Densities of states are of both spins, and are converged to about 5%, except beside narrow peaks and in dips. Those at the Fermi level are averaged over about 0.1 eV, so beside a steep edge they take in its tail.", "The rest of the states lies in shells that aren't named, such as most elements' outer s, or in no orbital, as between the atoms. Most metals' empty p shells aren't projected on, so their neighbours' counts and shares take in part of that weight.", "These states are calculated without spin–orbit coupling, which would split Ta 5d.", "The remaining notes are on the crystal's structure and ground state.", "r²SCAN puts the magnetic metals Cr, Fe and Co too low in energy beside many of their compounds, so one that has been made can seem unstable, most of all where that element is among its competing phases.", "r²SCAN can give a metal moments that are too large, or that the real one lacks, and can choose the wrong order."], "caution": "The crystal's structure or ground state is in some doubt; see the notes after the results.", "structure": {"cell": {"a": 3.564, "c": 10.631}, "sites": [["Ta", "1a", 0, 0, 0], ["Fe", "2g", 0, 0, 0.3398], ["Ni", "1c", 0.5, 0.5, 0], ["Ni", "2e", 0, 0.5, 0.5], ["Ni", "2h", 0.5, 0.5, 0.3362], ["Ni", "4i", 0, 0.5, 0.1728]], "relaxed_in": "r²SCAN", "starting_structure": "a calculated one from the Alexandria database"}, "values": {"filled_shells": {"Ta 5d": {"electrons_per_atom": 4.2, "centre_eV": -3.79, "lower_mark_eV": -5.7, "upper_mark_eV": -1.3}, "Fe 3d": {"electrons_per_atom": 6.5, "centre_eV": -3.92, "lower_mark_eV": -5.6, "upper_mark_eV": -1.5}, "Ni 3d": {"electrons_per_atom": 8.8, "centre_eV": -2.42, "lower_mark_eV": -4.3, "upper_mark_eV": -1.0}}, "states_at_the_fermi_level_per_eV_per_atom": 0.49, "mean_states_per_eV_per_atom_in_ranges_from_the_fermi_level": {"−1.5 to 0 eV": 1.21, "−0.3 to 0 eV": 0.5, "0 to 0.3 eV": 0.38, "0 to 1.5 eV": 0.92}, "shares_at_the_fermi_level_percent": {"Ni 3d": 77, "Fe 3d": 8, "Ta 5d": 4, "the rest": 11}, "states_at_the_fermi_level_per_eV_per_atom_of_its_element": {"Ta 5d": 0.26, "Fe 3d": 0.23, "Ni 3d": 0.5}}, "ground_state": {"method": "r²SCAN", "program": "our DFT code", "energy_above_hull_meV_per_atom": 25, "magnetic_order": "antiferromagnetic", "kind_of_order_is_decided_in_this_method": false}, "notes_on_the_results": {"notes": ["Within 1.5 eV of the Fermi level the density of states, per eV and atom and averaged over about 0.1 eV, is highest (2.73) at the lower end of that range. Within 1.5 eV of the Fermi level it is lowest (0.34) at +0.20 eV.", "The remaining notes are on the crystal's structure and ground state.", "The magnetic order is undecided, since the lowest states are too close to rank with confidence."]}, "run_times": {"this_property": ["Our DFT code, r²SCAN single point with density of states (24 atoms, 300 k-points, 1,296-point k-mesh for the density of states, spin-polarised): 2.7 min on 16 vCPUs (AMD EPYC)."]}}